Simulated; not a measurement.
{"formula": "GaC4N2H4Cl3", "space_group": "C2/c", "property": "effective masses", "method": {"name": "r²SCAN+rVV10 without spin–orbit coupling or phonons, as the bare bands' conductivity masses, averaged over each edge's carriers at 300 K", "program": "The DFT code and BoltzTraP2 26.3.1"}, "notes": ["A carrier's mass is the harmonic mean over directions.", "The distance to the next band is the least at one k-point, among the states within 0.1 eV of the edge.", "Values are capped at 50 mₑ. A heavier mass is only rough, and the interpolation's noise can make it far too light.", "Coordinates of k are in the reciprocal axes of the conventional cell.", "The remaining notes are on the crystal's structure and ground state.", "The gap in r²SCAN+rVV10 is typically 20 to 30% too narrow, by our tests."], "caution": "Some of these results are doubtful; see the notes after them.", "values": {"electron_mass_mₑ": 4.7, "electron_masses_by_direction_mₑ": {"along b": 2.7, "at 5° from a": 4.0, "at 5° from the normal to the ab plane": "over 50"}, "electron_density_of_states_mass_mₑ": 6.6, "effective_density_of_conduction_states_at_300_K_per_cm3": 4.2e+20, "conduction_bottom_at": "zone-boundary point k = (0.5, 0.5, −0.5)", "distance_to_the_next_conduction_band_eV": 0.02, "hole_mass_mₑ": 3.4, "hole_masses_by_direction_mₑ": {"at 2° from [101]": 1.4, "along b": 11, "along [10−1]": 11}, "hole_density_of_states_mass_mₑ": 7.1, "effective_density_of_valence_states_at_300_K_per_cm3": 4.8e+20, "valence_top_at": "near k = (1, 0.2, 0)", "distance_to_the_next_valence_band_eV": 0.0}, "structure": {"cell": {"a": 10.996, "b": 6.298, "c": 11.473, "beta": 101.4}, "sites": [["Ga", "4e", 0, 0.2205, 0.25], ["C", "8f", 0.1699, 0.0883, 0.4858], ["C", "8f", 0.2367, 0.3966, 0.4139], ["N", "8f", 0.1572, 0.2345, 0.4002], ["H", "8f", 0.1062, 0.0445, 0.9737], ["H", "8f", 0.2259, 0.4844, 0.8446], ["Cl", "4e", 0, 0.8728, 0.25], ["Cl", "8f", 0.1098, 0.3799, 0.135]], "relaxed_in": "r²SCAN+rVV10", "starting_structure": "a measured one from the Crystallography Open Database"}, "ground_state": {"method": "r²SCAN+rVV10", "program": "dft", "energy_above_hull_meV_per_atom": 205, "magnetic_order": "none"}, "notes_on_the_results": {"notes": ["Electrons, whose edge lies at the zone-boundary point k = (0.5, 0.5, −0.5): 2.67 mₑ along b, 4.05 at 5° from a and 54 at 5° from the normal to the ab plane, with a harmonic mean of 4.68. Their density-of-states mass, with all bands and valleys, is 6.56 mₑ. At the edge's own wavevector, the next band lies 0.21 eV higher. Among the states within 0.1 eV of the edge, that vertical distance falls to about 0.02 eV."], "on_the_method": {"known_error": "We have no test on bands as narrow as its electrons' and holes', whose masses depend strongly on the functional, and whose real carriers often hop as small polarons."}}, "run_times": {"this_property": ["r²SCAN+rVV10 single point with band energies, 5 runs (28 atoms, 24 k-points): from 9 s (bands at 44 k-points) to 31 s (bands at 320 k-points) on 16 vCPUs (AMD EPYC), summing to 2.0 min.", "r²SCAN+rVV10 single point with band energies (28 atoms, 24 k-points, bands at 1 k-point): 11 s on 4 vCPUs (AMD EPYC).", "BoltzTraP2, band interpolation and Boltzmann transport (28 atoms, 10 bands, 565 irreducible k-points): 5 s on 4 vCPUs (Intel Xeon).", "Together these used 33 vCPU-minutes."]}}